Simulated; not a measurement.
{"formula": "LaY7O12", "space_group": "C2/c", "property": "point defect", "of": {"defect": "Zr on Y's site", "site": ["Y", "4b", 0, 0.5, 0]}, "method": {"name": "r²SCAN supercell at one k-point, searched from several starting structures in PBEsol, corrected for its size, and set against HSE06's band edges", "program": "VASP 6.6.1, with our DFT code for the band edges and the permittivity, and pydefect 0.10.1 for the correction", "known_error": "Twenty donors' levels were 0.15 eV from measured ones on average, but the seven deeper than 0.1 eV were 0.4 off and the worst 1.4; formation energies were 0.5 eV off for Schottky and Frenkel pairs, nearly all in halides, and a like calculation of neutral oxygen vacancies was 0.8 eV off."}, "notes": ["Charges from +1 to −1 were calculated, in a supercell of 80 atoms whose images lie 10.7 Å apart. There, at one mean-value k-point, away from Γ, VASP relaxed eleven defect structures with PBEsol, and then, with r²SCAN, the best at each charge that the defect held. A relaxation stops, often at its first step in the second functional, once it is predicted to gain under 4 meV more in the first or 8 meV in the second, and that gain is counted. One that runs out of steps may have up to 50 meV left. The size correction (after Kumagai and Oba) uses a static permittivity of 13.7 to 13.8 by axis. Of three sites it is on the one that is lowest at a charge of +1, by 0.02 and 0.02 eV in PBEsol. Its other charges were started only there, and on another site its levels may differ. Of the five sites that Y has, only three were calculated.", "The remaining notes are on the crystal's structure and ground state.", "The gap in r²SCAN is typically 20 to 30% too narrow, by our tests."], "caution": "Some of these results are doubtful; see the notes after them.", "values": {"host_band_gap_eV": 5.57, "stable_charges": [1, 0], "further_charges_may_be_stable": true, "transition_levels": [{"charges": "+1/0", "above_valence_band_eV": null, "below_conduction_band_eV": null}], "formation_energy_with_fermi_level_at_valence_band_top_eV": {"+1": -4.0, "0": null, "-1": 6.28}, "formation_energy_with_fermi_level_in_mid_gap_eV": -1.21, "growth_for_these_energies": {"favours_the_defect": "most", "chemical_potentials_from_elements_at_0_K_eV": {"Zr": -0.09, "Y": -0.98}, "in_equilibrium_with": ["the phases into which the crystal would decompose, in its place", "solid Y₂O₃ from the Materials Project", "solid Zr₃O from the Materials Project", "solid La₂Zr₂O₇ from the Materials Project"]}, "unpaired_electrons": {"+1": 0, "0": 1}}, "structure": {"cell": {"a": 15.083, "b": 10.706, "c": 10.697, "beta": 134.75}, "sites": [["La", "4a", 0, 0, 0], ["Y", "4b", 0, 0.5, 0], ["Y", "4e", 0, 0.2235, 0.25], ["Y", "4e", 0, 0.7151, 0.25], ["Y", "8f", 0.2194, 0.2513, 0.721], ["Y", "8f", 0.2463, 0.4982, 0.5269], ["O", "8f", 0.0967, 0.3718, 0.4577], ["O", "8f", 0.1067, 0.1333, 0.7555], ["O", "8f", 0.1278, 0.3584, 0.0296], ["O", "8f", 0.1333, 0.1453, 0.2381], ["O", "8f", 0.1407, 0.404, 0.7699], ["O", "8f", 0.1463, 0.107, 0.5146]], "relaxed_in": "r²SCAN", "starting_structure": "an ordered model of a disordered alloy, made by putting other elements into a structure from the Materials Project or the Crystallography Open Database and relaxing it with the learned potential PET-OMat"}, "ground_state": {"method": "r²SCAN", "program": "our DFT code", "energy_above_hull_meV_per_atom": 13, "magnetic_order": "none"}, "notes_on_the_results": {"notes": ["Aligned by the mean electrostatic potential, HSE06's valence-band top lies 0.72 eV below r²SCAN's, and its conduction-band bottom 0.23 eV above r²SCAN's, whose gap is 4.61 eV with the supercell's settings. Unless it is said below, a deep level stays put while those edges move, so its depth changes by that edge's shift.", "It isn't known whether the defect can turn negative.", "At a charge of +1, it has 6 O at 2.13 to 2.16 Å, where Y had 6 O at 2.27 to 2.30 Å. At a charge of 0 the defect has the localised electron. 73% of its orbital is on one Zr. The Zr's 6 bonds to O, of 2.13 to 2.16 Å, lengthen by 0.08 Å.", "These energies put the crystal 13 meV per atom above its competing phases of other formulas, which is within the functional's error, so it is taken as level with them, which narrows the chemical potentials' range or fixes them.", "The following capture's numbers are only for information, and aren't settled, since the energy of one of its two charges isn't. At a charge of 0 the defect can capture a hole from the valence-band top, which frees 4.55 eV. The atoms then move, by 1.7 amu^½ Å in mass-weighted distance, and give 1.06 eV to phonons, so the emission peaks at 3.49 eV. Of that relaxation, 0.35 eV is the correction for the cell's size, mostly for the ions' polarisation beyond it. The motion and its forces are only those within the cell. By the forces that set off that motion, the phonons' mean energy is 62 meV, and so the Huang–Rhys factor is 17. That makes the band 0.61 eV wide at half its height in the cold, and 0.66 eV at 300 K. The two states' parabolas cross 2.9 eV up, which is the classical barrier to capture without light. Any error in HSE06's gap passes into these energies.", "Where Zr has a partly filled d or f shell, its levels are less sure, since r²SCAN misplaces such a shell. Much of the conduction-band bottom lies on La, whose 4f levels r²SCAN misplaces, so the defect's levels are less sure than usual.", "At a charge of 0 the electron settles deeply on Zr, whose empty d levels r²SCAN may put far too low, so that charge's energy and levels aren't settled.", "These numbers aren't settled, and are only for information. With the Fermi level at the valence-band top, the formation energy came out at 0.55 eV at a charge of 0. A localised carrier's energy is from an orbital of the distorted cell without it, and moves with its band edge from r²SCAN to HSE06. Counted from the valence-band top, the runs put the level (+1/0) at 4.55 eV.", "O₂ is taken as no richer than at 1000 K and 1 bar, and all else is at 0 K. With the Fermi level less than 4.00 eV above the valence-band top its energy is below zero, so it would form until it had pushed the Fermi level back.", "Only the nearest neighbours are listed, so longer bonds may be left out. HSE06 often makes so wide a gap too narrow, by a few tenths of an eV or, in the widest, by over 2 eV, so levels may lie further from one edge or both than is given, and one just inside the true gap may be missed. The edges' error also passes into the formation energies of charged states, and of those with a shallow or localised carrier."]}, "run_times": {"this_property": ["Our DFT code, r²SCAN single point (40 atoms, 24 k-points): 9 s on 16 vCPUs (AMD EPYC).", "Our DFT code, HSE06 single point with band energies (40 atoms, 2×2×2 k-mesh, bands at 3 k-points): 4.6 min on 16 vCPUs (AMD EPYC).", "Our DFT code, r²SCAN single point with band energies (40 atoms, 32 k-points, bands at 4 k-points): 17 s on 16 vCPUs (AMD EPYC).", "Our DFT code, r²SCAN DFPT Γ-point phonons, permittivity and Born charges with their ground state (40 atoms, 24 k-points, further k-points of its own for the field's response): 3.0 min on 16 vCPUs (AMD EPYC).", "pydefect, finite-size charge corrections, 16 runs: 2 to 4 s each on 4 vCPUs, summing to 45 s.", "Its runs, timed or not, include those on the perfect crystal, and any on an element, but not those behind its hull of competing phases."]}}